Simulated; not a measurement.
{"formula": "LaPdBi", "space_group": "P6_3/mmc", "property": "optical response and colour of a metal", "method": {"name": "r²SCAN+rVV10", "program": "dft", "known_error": "In our tests on 21 metals, its reflectance near 633 nm missed the measured one by 4 percentage points in the median, but by 19 to 28 in copper, TiN and AuAl₂, and in an earlier test by 38 in VN."}, "notes": ["The spectrum is that of independent particles, without local fields or spin–orbit coupling. The free electrons' damping isn't calculated, but taken as 0.1 eV. The transitions between bands are smeared by 0.1 eV, and their lifetimes, which would smooth peaks and dips, are left out.", "A reflectance is a flat surface's at normal incidence, and the colour is that of its mirror reflection in daylight. They and ε are means over polarisations. The film is free-standing and has that mean ε, and the sunlight is AM1.5G. The sphere is far smaller than the wavelength, and a value for a range is a mean over photon energy. The dip is the lowest clear local minimum from 390 to 750 nm, and its place is only rough.", "r²SCAN+rVV10 misplaces the f levels of La, so the transitions from or to them are unreliable."], "caution": "Some of these results are doubtful; see the notes after them.", "values": {"unscreened_plasma_energy_of_free_electrons_eV": null, "polarisation_of_plasmon_and_onset": "none, as they are those of the mean ε", "lowest_plasmon_eV": null, "interband_onset_eV": null, "reflectance_percent": {"450 nm": 42, "550 nm": 45, "633 nm": 51, "650 nm": 51}, "permittivity_at_633_nm": {"ε1": 4.5, "ε2": 21}, "dip_in_reflectance": {"wavelength_nm": 460, "reflectance_percent": 42}, "interband_ε2": {"0.5 eV": 3.7, "0.75 eV": 2.0, "1 eV": 3.0, "1.25 eV": 39, "1.5 eV": 27, "2 eV": 20, "3 eV": 15, "5 eV": 8.3}, "colour_CIELAB": {"L*": 74, "a*": 3, "b*": 4, "C*": 5}, "sunlight_absorbed_by_an_opaque_piece_percent": 50, "daylight_through_a_10_nm_film_percent": 28, "width_of_hyperbolic_range_eV": 0.0, "absorption_of_a_small_sphere_in_water_um2_per_um3": {"400 to 700 nm": 13, "700 to 1350 nm": 3.0}, "mean_interband_ε2_from_800_to_2500_nm": 15}, "structure": {"cell": {"a": 4.723, "c": 8.166}, "sites": [["La", "2a", 0, 0, 0], ["Pd", "2c", "1/3", "2/3", 0.25], ["Bi", "2d", "1/3", "2/3", 0.75]], "relaxed_in": "r²SCAN+rVV10", "starting_structure": "a calculated one from the Open Quantum Materials Database"}, "ground_state": {"method": "r²SCAN+rVV10", "program": "dft", "energy_above_hull_meV_per_atom": 63, "magnetic_order": "none"}, "notes_on_the_results": {"notes": ["In this method it is a semimetal, whose few free carriers depend on how the Fermi level is smeared. Their plasma energy comes out about 1.1 eV (1.2 across c and 0.6 along c), which is too rough to count as a value, and the plasmon gets none either.", "Up to 8 eV, the mean ε₂ of the transitions between bands has a local peak of 39 at 1.3 eV. It is already over 1 at 0.3 eV, the lowest energy that is looked at, so no onset is given.", "At 633 nm, depending on the polarisation, it reflects 54% across c and 46% along c, a contrast of 8 points.", "The absorption of a small sphere of it in water has no strong, clear peak between 0.5 and 5 eV, but rises to 55 μm² per μm³ by 5 eV. The sphere's plasmon needs ε₁ near −3.5 and a small ε₂.", "From 4.22 eV to 4.91 eV, ε₁ is negative for one polarisation and positive for another, and that is the widest of several such stretches. But to count as hyperbolic it has to be larger in size than ε₂ in both, and no such range is 0.05 eV wide. Within that stretch it comes nearest at 4.44 eV, where ε is 1.0 + 9.6i across c and −1.8 + 7.7i along c.", "The remaining notes are on the crystal's structure and ground state.", "The crystal lies 63 meV per atom above another structure of this formula, one from the Materials Project in space group F-43m.", "Spin–orbit coupling takes the ground state's density of states at the Fermi level from 0.12 to 0.15 per eV per atom."]}, "run_times": {"this_property": ["r²SCAN+rVV10 single point with independent-particle optics (6 atoms, 486 k-points, 122 bands, k·p interpolation between the k-points): 92 s on 4 vCPUs (Intel Xeon)."]}}